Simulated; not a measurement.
{"formula": "LiTlTeS3", "space_group": "Cmcm", "property": "band gap", "method": {"name": "HSE06, without phonons or spin–orbit coupling, but for the values that name the coupling", "program": "dft", "known_error": "In our tests HSE06 closed several narrow gaps, of up to 0.3 eV, and an optical one of 0.75 eV. A zero can also be false where the real crystal has a lower symmetry."}, "notes": ["The calculation keeps the crystal's symmetry, so it could miss a gap that needs orbitals or charges to order, or atoms to pair."], "structure": {"cell": {"a": 3.885, "b": 13.606, "c": 10.55}, "sites": [["Li", "4c", 0, 0.4324, 0.25], ["Tl", "4c", 0, 0.7175, 0.25], ["Te", "4a", 0, 0, 0], ["S", "4c", 0, 0.037, 0.25], ["S", "8f", 0, 0.3685, 0.0368]], "relaxed_in": "r²SCAN", "starting_structure": "a calculated one from the Alexandria database"}, "values": {"band_gap_eV": 0.0, "band_gap_with_spin_orbit_eV": 0.0}, "ground_state": {"method": "r²SCAN", "program": "dft", "energy_above_hull_meV_per_atom": 73, "band_gap_eV": 0.0, "band_gap_with_spin_orbit_eV": 0.0, "magnetic_order": "none"}, "notes_on_the_results": {"notes": ["The valence and conduction bands overlap, by at least 0.53 eV.", "When HSE06 is made self-consistent with spin–orbit coupling, any gap is still under 0.05 eV."]}, "run_times": {"this_property": ["HSE06 single point with band energies (12 atoms, 81 k-points, bands at 12 k-points): 35 s on 16 vCPUs (Intel Xeon).", "HSE06+SOC single point with band energies (12 atoms, 81 k-points, bands at 2 k-points): 2.5 min on 32 vCPUs (Intel Xeon).", "Together these used 89 vCPU-minutes."]}}